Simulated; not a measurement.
{"reaction": "[Hf(OH)₂(H₂O)₆]²⁺ + C₂H₄O₂ ⇌ [Hf(C₂H₃O₂)(OH)(H₂O)₄]²⁺ + 3 H₂O", "what": "Exchange of hydroxide, oxide or water for C₂H₄O₂, to give Hf(IV) with 1 × acetate, at a net charge of +2", "ligand": {"name": "acetate", "as_a_neutral_molecule": "C₂H₄O₂", "SMILES_without_its_movable_protons,_and_with_its_donors_numbered": "[O-:1]C(C)=[O:2]"}, "about": "An equilibrium in water at 25 °C and infinite dilution, of the sort that decides what wet etches, cleans and polishes dissolve and keep in solution. A complex here has one central atom, and is given in its lowest form found, with whatever number of bound waters that has. Ions and ligands are crossed to fill series, so many of these species would really precipitate, polymerise or react further, or form too slowly to be seen, and none of that is considered.", "series": ["Exchange of hydroxide, oxide or water for C₂H₄O₂, to give M(IV) with 1 × acetate, at a net charge of +2", "Exchange of hydroxide, oxide or water for L, with a charge of 0, to give Hf(IV) with 1 × L, at a net charge of +2", "Exchange of hydroxide, oxide or water for C₂H₄O₂, to give Hf(IV) with n × acetate, at a net charge of +2", "Exchange of hydroxide, oxide or water for C₂H₄O₂, to give Hf(IV) with 1 × acetate, at a net charge of q"], "method": {"solvent": "There are two models of the water, both inside a continuum. The fuller one gives each solute 12 explicit outer waters, beyond any that are bound to its centre. The other has no outer waters. The continuum has no hydrogen bonds, and hydrates small or highly charged ions too weakly, so without outer waters a reaction that neutralises charge is often too favourable by many powers of ten.", "structures": "The learned potential OrbMol-v2, with a cheap continuum and corrections from DFT, searched the number of bound waters, the donors, the protons' places, the shape and the conformation. The lowest forms were then relaxed in B3LYP-D4 by PySCF, in C-PCM water with SMD's radii, with def2-SVP on H to F, def2-TZVP on heavier atoms (less the main groups' f functions), and diffuse functions on N, chalcogens and halogens. They were ranked by their free energy in ωB97M-V, the main method, less 8 kJ/mol for each bound water, which is our estimate of its gain from outer waters. The lowest was given outer waters, as were any close second and any likely form with one or two more bound waters, which may last only among outer ones. The lowest of those was then taken, by that method and the potential's vibrations, or by DFT's own where those were in doubt. It's used in every method. The model with no outer waters uses the form from which that cluster was begun, which needn't be its own lowest. Except under its clusters, a species is described below as it is with no outer waters.", "outer_waters": "The learned potential searched about 250 arrangements of the outer waters on that form, and B3LYP-D4 relaxed the whole of the likeliest cluster in which the solute keeps its protons and ligands. Its vibrations are from one-sided differences of DFT's forces, less the potential's estimate of their anharmonic error. A solute X has the chemical potential of X(H₂O)₁₂, less that of (H₂O)₁₂ at a twelfth of the liquid's concentration. One minimum so stands for the liquid's many arrangements. Bound waters may come off as it relaxes, which leaves more than 12 outer ones, and those further ones are subtracted at water's own chemical potential. The solute's conformation isn't searched again among the waters, so it may keep an inner hydrogen bond that they would really open. A free ligand, or an ion with only water's ligands, usually has the mean of two or three independent searches. Any CCSD(T) value with outer waters is ωB97M-V's, plus what CCSD(T) changes in the reaction without them, in which each proton is for this counted as H₃O⁺ less H₂O. There is none if a species has another form among the waters.", "free_energies": "All methods share the terms for nuclear motion: a rigid rotor with B3LYP-D4's unscaled harmonic vibrations, from differences of its forces, with Grimme's free-rotor entropy for modes under about 100 cm⁻¹. Small imaginary wavenumbers, which waters' nearly free turns often give, count as real. The terms include the spin's multiplicity and the symmetry number, which for a complex and its clusters is that of its donors on the nearest ideal polyhedron, halved if it's chiral and its ligand isn't. A linear complex has the whole molecule's, if that is larger. Other forms, conformers and orbital degeneracy aren't counted. Solutes are at 1 mol/L, and water is the pure liquid.", "stand_ins": "So it searched again, with a closed-shell element standing in for the centre, for the outer waters of [Hf(OH)₂(H₂O)₆]²⁺, and for the outer waters of [Hf(C₂H₃O₂)(OH)(H₂O)₄]²⁺. DFT relaxed both results with the real element, and the second was taken if it was clearly lower or a new form.", "energies": "Final energies are single points by PySCF, in the def2-TZVPD basis with density fitting, in SMD's continuum of water at 25 °C, with SMD18's radii for Br and I and at least 2 Å for each metal. Elements past Kr have def2's scalar-relativistic core potentials, and there is no other relativity, no spin–orbit coupling and no counterpoise correction. The second continuum is C-PCM, with 1.2 times the van der Waals radii (1.32 Å for H, and at least 2.4 Å for metals) and no surface tensions. The values in a vacuum are on the same structures. There most ions with two or more negative charges don't bind their last electrons, which only the basis holds in. CCSD(T) is a composite estimate of its basis limit in a vacuum, with ωB97M-V's solvation energy added: Hartree–Fock in quadruple zeta, MP2's correlation extrapolated from triple and quadruple zeta (both by PySCF), and Psi4's DLPNO-CCSD(T) less its local MP2 in triple zeta, with its normal cut-offs, but for a tight one on pairs and looser ones on triples. The bases are jun-cc-pV(n+d)Z for H, B to F and Al to Cl, cc-pwCVnZ for the d block, and aug-cc-pwCVnZ less its highest diffuse shell for the heavier p block, with core potentials from Cu on. The d block's outer cores and the heavier p block's d shells are correlated, and other cores are frozen. On 14 small reactions of ours, the local approximation was 0.014 eV (0.6% of their mean size) from canonical CCSD(T) on average, and at most 0.04 eV (3%), and bound every complex a little too weakly.", "water": "With outer waters, a water molecule's chemical potential is the step from (H₂O)₁₂ to (H₂O)₁₃, by the means of about 16 searches of each. Without them, it's that of one molecule in the continuum, at 55.34 mol/L.", "properties": "Charges, spins and Wiberg's bond orders are of ωB97M-V's orbitals in SMD, in intrinsic atomic orbitals that are built on the free atoms' Hartree–Fock orbitals. The frontier levels are that calculation's too, where the lowest empty one is often a diffuse state, and the dipole is about the centre of mass.", "tests": "Of 464 species that were searched again with twice the starts, 13 came out over 14 kJ/mol lower with outer waters, which is 2.5 powers of ten in a constant, and 13 as much higher. The largest fall was 25 kJ/mol. Of 925 searches of outer waters on ions that had several, 1 ended over 25 kJ/mol above their middle one, or the lower of two. Such a stray is left out, but wouldn't be noticed in a complex with a ligand, which nearly always has only one. In 189 reactions with no outer waters, ωB97M-V/def2-QZVPPD was 2.9 kJ/mol from the main method on average (4.2% of their free energies' mean size). In 189 reactions with no outer waters, ωB97M-V by Psi4 was 0.9 kJ/mol from the main method on average (1.3% of their free energies' mean size).", "runs": "The runs below include those on rival forms, whose warnings needn't apply to the forms that are used."}, "results": [{"model": "with 12 outer waters", "equation": "[Hf(OH)₂(H₂O)₆]²⁺ + C₂H₄O₂ ⇌ [Hf(C₂H₃O₂)(OH)(H₂O)₄]²⁺ + 3 H₂O", "known_error": "We found too few measured constants of this sort to check it. As a rough guide, this is the check of our binding constants. Against 553 binding constants that were measured, or follow from measured constants, ωB97M-V's values with 12 outer waters were 2.5 powers of ten off on average (50% of their mean size), with a mean error of +1.8.", "scatter": "Independent searches of one solute's outer waters scatter by about 6 kJ/mol, which here is a standard deviation of about 1.4 in the value.", "log₁₀ K of exchange": {"ωB97M-V": 4.3, "PBE0-D3(BJ)": 6.3, "r²SCAN-D4": 4.2, "CCSD(T)": 5.9}, "agreement": "The 4 methods agree in sign, and span 2.1, or 49% of ωB97M-V's value. They share the structures and the model of the water, whose errors aren't in that spread."}, {"model": "with no outer waters", "equation": "[Hf(OH)₂(H₂O)₆]²⁺ + C₂H₄O₂ ⇌ [Hf(C₂H₃O₂)(OH)(H₂O)₄]²⁺ + 3 H₂O", "known_error": "We found too few measured constants of this sort to check it. As a rough guide, this is the check of our binding constants. Against 553 binding constants that were measured, or follow from measured constants, ωB97M-V's values with no outer waters were 9.3 powers of ten off on average (185% of their mean size), with a mean error of +9.3.", "log₁₀ K of exchange": {"ωB97M-V": 6.3, "PBE0-D3(BJ)": 7.5, "r²SCAN-D4": 5.6, "LC-ωPBE-D3(BJ)": 8.3, "CCSD(T)": 7.9}, "agreement": "The 5 methods agree in sign, and span 2.7, or 43% of ωB97M-V's value. They share the structures and the model of the water, whose errors aren't in that spread.", "in_another_continuum": {"ωB97M-V in C-PCM": 5.3}}], "free_energy's_parts_kJ_per_mol": {"ωB97M-V energy in a vacuum": 30.3, "ωB97M-V SMD solvation": -2.9, "B3LYP-D4 nuclear motion, with spin and symmetry": -63.6, "total with no outer waters": -36.2, "ωB97M-V change to the model with outer waters": 11.6, "total with 12 outer waters": -24.6}, "species": [{"species": "[Hf(OH)₂(H₂O)₆]²⁺", "spin": "singlet", "coordination_number": 8, "shape": "dodecahedral", "bonds_to_the_centre": [{"donor": "OH", "B3LYP-D4_lengths_Å": [2.014, 2.015], "ωB97M-V_bond_orders": [0.83, 0.83]}, {"donor": "H₂O", "B3LYP-D4_lengths_Å": [2.299, 2.301, 2.313, 2.314, 2.368, 2.37], "ωB97M-V_bond_orders": [0.34, 0.34, 0.34, 0.34, 0.3, 0.3]}], "ωB97M-V_charges_e": {"Hf": 1.75, "H₂O, on average": 0.2, "OH, on average": -0.47}, "most_positive_proton": {"on": "O", "ωB97M-V_charge_e": 0.444, "B3LYP-D4_bond_length_Å": 0.971}, "ωB97M-V_levels_eV": {"highest filled": -10.858, "lowest empty": 0.367}, "ωB97M-V_dipole_D": 13.22, "ωB97M-V_SMD_solvation_energy_kJ_per_mol": -984.5, "CCSD_T1_diagnostic": 0.013, "B3LYP-D4_zero_point_energy_kJ_per_mol": 460.3, "symmetry_number": 1.0, "searched": {"relaxations by the learned potential": 264, "constitutions ranked by DFT": 10, "forms that DFT began to relax": 6}, "other_forms": [{"form": "[Hf(OH)₂(H₂O)₅]²⁺", "spin": "singlet", "shape": "pentagonal bipyramidal", "donors": {"H₂O": 5, "OH": 2}, "free_energy_above_it_with_no_outer_waters_kJ_per_mol": {"ωB97M-V": -10.1, "PBE0-D3(BJ)": -17.0, "r²SCAN-D4": -9.5, "LC-ωPBE-D3(BJ)": -16.7}}, {"form": "[Hf(OH)₂(H₂O)₄]²⁺", "spin": "singlet", "shape": "octahedral", "donors": {"OH": 2, "H₂O": 4}, "free_energy_above_it_with_no_outer_waters_kJ_per_mol": {"ωB97M-V": -8.2, "PBE0-D3(BJ)": -18.9, "r²SCAN-D4": -3.6, "LC-ωPBE-D3(BJ)": -21.2}}], "forms_compared_with_outer_waters": {"about": "Each is from its own search, and as DFT left it. Their free energies are by ωB97M-V and the learned potential's vibrations, and are unsure by about 10 kJ/mol. ", "forms": [{"form": "[Hf(OH)₂(H₂O)₆]²⁺", "spin": "singlet", "shape": "dodecahedral", "donors": {"H₂O": 6, "OH": 2}, "free_energy_kJ_per_mol": 0}, {"form": "[Hf(OH)₂(H₂O)₅]²⁺", "spin": "singlet", "shape": "capped trigonal prismatic", "donors": {"H₂O": 5, "OH": 2}, "free_energy_kJ_per_mol": 2}]}, "its_clusters_with_outer_waters": [{"hydrogen_bonds_given_to_the_outer_waters": 8, "hydrogen_bonds_taken_from_them": 2, "ωB97M-V_charge_on_them_e": 0.48, "B3LYP-D4_bonds_to_the_centre_Å": {"OH": [2.056, 2.064], "H₂O": [2.227, 2.276, 2.305, 2.316, 2.347, 2.364]}, "ωB97M-V_chemical_potential_less_that_with_no_outer_waters_kJ_per_mol": -42.9}, {"hydrogen_bonds_given_to_the_outer_waters": 10, "hydrogen_bonds_taken_from_them": 3, "ωB97M-V_charge_on_them_e": 0.54, "B3LYP-D4_bonds_to_the_centre_Å": {"OH": [2.065, 2.069], "H₂O": [2.242, 2.246, 2.3, 2.319, 2.34, 2.371]}, "ωB97M-V_chemical_potential_less_that_with_no_outer_waters_kJ_per_mol": -46.0}]}, {"species": "C₂H₄O₂", "spin": "singlet", "the_ligands'_movable_protons_are_on": {"carboxyl O": 1}, "most_positive_proton": {"on": "O", "ωB97M-V_charge_e": 0.427, "B3LYP-D4_bond_length_Å": 0.976}, "ωB97M-V_most_negative_donor's_charge_e": -0.61, "ωB97M-V_levels_eV": {"highest filled": -10.77, "lowest empty": 0.988}, "ωB97M-V_dipole_D": 2.73, "ωB97M-V_SMD_solvation_energy_kJ_per_mol": -27.4, "CCSD_T1_diagnostic": 0.0145, "B3LYP-D4_zero_point_energy_kJ_per_mol": 159.4, "symmetry_number": 1, "searched": {"relaxations by the learned potential": 132, "constitutions ranked by DFT": 1, "forms that DFT began to relax": 3}, "its_clusters_with_outer_waters": [{"hydrogen_bonds_given_to_the_outer_waters": 1, "hydrogen_bonds_taken_from_them": 2, "ωB97M-V_charge_on_them_e": 0.03, "ωB97M-V_chemical_potential_less_that_with_no_outer_waters_kJ_per_mol": 9.3}, {"hydrogen_bonds_given_to_the_outer_waters": 1, "hydrogen_bonds_taken_from_them": 3, "ωB97M-V_charge_on_them_e": -0.03, "ωB97M-V_chemical_potential_less_that_with_no_outer_waters_kJ_per_mol": 13.1}, {"hydrogen_bonds_given_to_the_outer_waters": 1, "hydrogen_bonds_taken_from_them": 2, "ωB97M-V_charge_on_them_e": 0.03, "ωB97M-V_chemical_potential_less_that_with_no_outer_waters_kJ_per_mol": 9.5}]}, {"species": "[Hf(C₂H₃O₂)(OH)(H₂O)₄]²⁺", "spin": "singlet", "coordination_number": 7, "shape": "pentagonal bipyramidal", "opposite_each_other": ["H₂O and OH", "H₂O and carboxyl O of C₂H₃O₂"], "bonds_to_the_centre": [{"donor": "carboxyl O of C₂H₃O₂", "B3LYP-D4_lengths_Å": [2.217, 2.222], "ωB97M-V_bond_orders": [0.42, 0.42]}, {"donor": "OH", "B3LYP-D4_lengths_Å": [1.909], "ωB97M-V_bond_orders": [1.11]}, {"donor": "H₂O", "B3LYP-D4_lengths_Å": [2.217, 2.219, 2.248, 2.25], "ωB97M-V_bond_orders": [0.41, 0.41, 0.39, 0.35]}], "ωB97M-V_charges_e": {"Hf": 1.8, "C₂H₃O₂": -0.44, "H₂O, on average": 0.24, "OH": -0.31}, "most_positive_proton": {"on": "O", "ωB97M-V_charge_e": 0.454, "B3LYP-D4_bond_length_Å": 0.973}, "ωB97M-V_levels_eV": {"highest filled": -11.699, "lowest empty": 0.396}, "ωB97M-V_dipole_D": 13.21, "ωB97M-V_SMD_solvation_energy_kJ_per_mol": -922.5, "CCSD_T1_diagnostic": 0.0147, "B3LYP-D4_zero_point_energy_kJ_per_mol": 420.0, "symmetry_number": 1, "searched": {"relaxations by the learned potential": 352, "constitutions ranked by DFT": 38, "forms that DFT began to relax": 10}, "other_forms": [{"form": "[Hf(C₂H₃O₂)(OH)(H₂O)₅]²⁺", "spin": "singlet", "shape": "dodecahedral", "donors": {"carboxyl O of C₂H₃O₂": 2, "OH": 1, "H₂O": 5}, "free_energy_above_it_with_no_outer_waters_kJ_per_mol": {"ωB97M-V": 7.1, "PBE0-D3(BJ)": 13.7, "r²SCAN-D4": 6.1, "LC-ωPBE-D3(BJ)": 13.8}}, {"form": "[Hf(C₂H₃O₂)(OH)(H₂O)₅]²⁺", "spin": "singlet", "shape": "pentagonal bipyramidal", "donors": {"carboxyl O of C₂H₃O₂": 1, "H₂O": 5, "OH": 1}, "free_energy_above_it_with_no_outer_waters_kJ_per_mol": {"ωB97M-V": 17.3, "PBE0-D3(BJ)": 14.1, "r²SCAN-D4": 12.7, "LC-ωPBE-D3(BJ)": 18.4}}], "B3LYP-D4_harmonic_wavenumbers_cm⁻¹": "16i 64 77 84 92 94 113 115 124 136 144 153 163 167 179 187 200 215 224 249 286 314 328 344 359 365 370 392 496 501 585 589 599 606 666 727 983 1012 1050 1347 1377 1415 1498 1523 1559 1561 1565 1570 3046 3135 3180 3728 3731 3733 3740 3805 3812 3813 3821 3895", "B3LYP-D4_atoms_Å": "Hf 0.000 0.000 0.000; O -1.846 -0.786 0.942; C -2.115 -1.547 -0.049; C -3.296 -2.449 -0.058; O -1.281 -1.505 -1.016; H -4.111 -2.025 0.543; H -3.621 -2.651 -1.087; H -2.987 -3.403 0.403; O 1.136 -1.718 0.906; O 1.977 1.060 0.146; O 0.024 0.726 2.095; O 1.112 -0.633 -1.813; O -0.796 1.556 -0.767; H 1.401 -2.507 0.406; H 1.062 -1.972 1.841; H 1.989 2.024 0.275; H 2.688 0.688 0.695; H 0.836 0.991 2.558; H -0.597 0.373 2.754; H 0.887 -1.447 -2.294; H 2.066 -0.477 -1.917; H -1.155 2.362 -1.151", "forms_compared_with_outer_waters": {"about": "Each is from its own search, and as DFT left it. Their free energies are by ωB97M-V and the learned potential's vibrations, and are unsure by about 10 kJ/mol. ", "forms": [{"form": "[Hf(C₂H₃O₂)(OH)(H₂O)₄]²⁺", "spin": "singlet", "shape": "pentagonal bipyramidal", "donors": {"carboxyl O of C₂H₃O₂": 2, "H₂O": 4, "OH": 1}, "free_energy_kJ_per_mol": 0}, {"form": "[Hf(C₂H₃O₂)(OH)(H₂O)₅]²⁺", "spin": "singlet", "shape": "dodecahedral", "donors": {"carboxyl O of C₂H₃O₂": 2, "OH": 1, "H₂O": 5}, "free_energy_kJ_per_mol": 2}]}, "its_clusters_with_outer_waters": [{"hydrogen_bonds_given_to_the_outer_waters": 9, "hydrogen_bonds_taken_from_them": 2, "ωB97M-V_charge_on_them_e": 0.68, "B3LYP-D4_bonds_to_the_centre_Å": {"carboxyl O of C₂H₃O₂": [2.254, 2.265], "OH": [1.943], "H₂O": [2.175, 2.198, 2.221, 2.233]}, "ωB97M-V_chemical_potential_less_that_with_no_outer_waters_kJ_per_mol": -49.3}], "the_first_cluster's_B3LYP-D4_atoms_Å": "Hf 0.000 0.000 0.000; O -1.923 -0.937 0.745; C -2.158 -1.517 -0.372; C -3.360 -2.374 -0.566; O -1.295 -1.323 -1.286; H -4.254 -1.837 -0.216; H -3.469 -2.670 -1.616; H -3.247 -3.272 0.064; O 1.119 -1.823 0.597; O 1.854 1.156 0.237; O 0.018 0.314 2.152; O 1.125 -0.246 -1.913; O -0.876 1.670 -0.471; H 1.548 -2.418 -0.076; H 1.667 -1.853 1.427; H 1.827 2.105 0.538; H 2.685 0.740 0.598; H 0.715 0.881 2.588; H -0.254 -0.407 2.788; H 0.854 -0.981 -2.538; H 2.106 -0.375 -1.791; H -0.659 2.587 -0.739; O -3.324 -1.327 3.095; H -3.781 -0.518 3.370; H -2.961 -1.130 2.202; O 1.809 1.951 3.282; H 2.704 1.634 3.080; H 1.686 2.711 2.678; O 2.333 -3.236 -1.337; H 2.801 -4.060 -1.136; H 3.026 -2.545 -1.471; O 1.657 -0.580 4.965; H 1.661 0.368 4.749; H 0.732 -0.859 4.799; O 4.026 -0.112 1.089; H 4.773 0.362 1.484; H 3.683 -0.737 1.777; O 1.689 3.716 1.009; H 1.153 3.998 0.226; H 2.528 4.197 0.933; O 0.234 4.052 -1.270; H -0.173 4.838 -1.664; H 0.675 3.558 -2.009; O -0.739 -1.562 3.896; H -0.488 -2.448 3.591; H -1.721 -1.508 3.765; O 2.720 -1.786 2.761; H 2.369 -1.359 3.588; H 3.119 -2.625 3.038; O 0.714 -2.404 -3.427; H 1.208 -2.372 -4.260; H 1.286 -2.912 -2.808; O 3.718 -0.901 -1.525; H 4.431 -0.628 -2.121; H 3.989 -0.627 -0.617; O 1.312 2.379 -3.134; H 2.261 2.478 -3.307; H 1.223 1.486 -2.740"}], "run_times": ["a search by a learned potential (OrbMol-v2, with a cheap continuum), with single points by B3LYP-D4 in C-PCM water in PySCF, 3 runs (3 to 23 atoms): 18 to 233 s each on 8 vCPUs (AMD EPYC).", "relaxation of the likeliest forms by B3LYP-D4 in C-PCM water, in PySCF, 3 runs (23 to 28 atoms): 234 to 944 s each on 8 vCPUs (AMD EPYC, Intel Xeon).", "a search by a learned potential (OrbMol-v2, with a cheap continuum), with single points and forces by B3LYP-D4 in C-PCM water in PySCF, 3 runs (26 to 31 atoms): 287 to 971 s each on 8 vCPUs (AMD EPYC, Intel Xeon).", "relaxation of the likeliest forms by B3LYP-D4 in C-PCM water, in PySCF, 2 runs (3 to 8 atoms): 17 to 38 s each on 4 vCPUs (AMD EPYC).", "vibrations by B3LYP-D4 in C-PCM water, in PySCF, 2 runs (3 to 8 atoms): 5 to 56 s each on 4 vCPUs (AMD EPYC).", "def2-TZVPD single points in PySCF, in four functionals in SMD water, and in ωB97M-V also in C-PCM and a vacuum, 12 runs (3 to 28 atoms): 11 to 1,563 s each on 4 vCPUs (AMD EPYC, Intel Xeon).", "vibrations by B3LYP-D4 in C-PCM water, in PySCF, 6 runs (17 to 25 atoms): 295 to 891 s each on 16 vCPUs (AMD EPYC, Intel Xeon).", "a search of outer waters by a learned potential (OrbMol-v2, with a cheap continuum), 9 runs (44 to 61 atoms): 580 to 1,341 s each on 32 vCPUs (AMD EPYC, Intel Xeon).", "relaxation with outer waters by B3LYP-D4 in C-PCM water, in PySCF, 15 runs (44 to 61 atoms): 288 to 1,274 s each on 16 vCPUs (AMD EPYC, Intel Xeon).", "a search of outer waters by a learned potential (OrbMol-v2, with a cheap continuum), with a closed-shell stand-in for the centre, 6 runs (56 to 61 atoms): 1,150 to 1,959 s each on 32 vCPUs (AMD EPYC, Intel Xeon).", "def2-TZVPD single points in PySCF, in three functionals in SMD water, 2 runs (56 atoms): 1,453 to 1,495 s each on 16 vCPUs (AMD EPYC, Intel Xeon).", "def2-TZVPD single points in PySCF, in three functionals in SMD water, 4 runs (58 to 61 atoms): 909 to 1,282 s each on 32 vCPUs (AMD EPYC, Intel Xeon).", "vibrations with outer waters by B3LYP-D4 in C-PCM water, in PySCF, 12 runs (44 to 59 atoms): 1,165 to 2,311 s each on 32 vCPUs (AMD EPYC, Intel Xeon).", "def2-TZVPD single points in PySCF, in three functionals in SMD water, 3 runs (44 atoms): 1,020 to 1,484 s each on 8 vCPUs (AMD EPYC, Intel Xeon)."]}